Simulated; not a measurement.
{"formula": "Fe4Pd15Zn", "space_group": "P4/mmm", "property": "Bader charges", "method": {"name": "r²SCAN, with Bader's analysis of the density", "program": "our DFT code", "known_error": "In our tests on over 100 crystals, our DFT code's and VASP's mean charges of an element differed by 0.01 e in the median, and by about 0.3 e at most, in perchlorates, where our DFT code's match a calculation with all the electrons."}, "notes": ["Sites are numbered by element in the order of the structure's list, and are given only where an element's atoms differ by 0.05 e or more.", "A Bader charge is not an oxidation state: in a salt it's usually smaller, and in an alloy it also counts how the atoms share the space.", "Our own script averages the atoms' charges, and gives any maximum of the density on a bond between two like atoms of a non-metal or metalloid to those atoms.", "Electrons between the atoms, as in an electride, count as an atom's unless the density has a maximum there.", "The remaining notes are on the crystal's structure and ground state.", "r²SCAN puts the magnetic metals Cr, Fe and Co too low in energy beside many of their compounds, so one that has been made can seem unstable, most of all where that element is among its competing phases.", "r²SCAN can give a metal moments that are too large, or that the real one lacks, and can choose the wrong order."], "structure": {"cell": {"a": 3.863, "c": 19.299}, "sites": [["Fe", "2g", 0, 0, 0.1979], ["Fe", "2g", 0, 0, 0.3999], ["Pd", "1c", 0.5, 0.5, 0], ["Pd", "2e", 0, 0.5, 0.5], ["Pd", "2h", 0.5, 0.5, 0.2014], ["Pd", "2h", 0.5, 0.5, 0.4003], ["Pd", "4i", 0, 0.5, 0.1018], ["Pd", "4i", 0, 0.5, 0.3007], ["Zn", "1a", 0, 0, 0]], "relaxed_in": "r²SCAN", "starting_structure": "a calculated one from the Alexandria database"}, "values": {"mean_charges_e": {"Fe": 0.85, "Pd": -0.26, "Zn": 0.55}, "charges_of_unlike_sites_e": {"Pd1": -0.22, "Pd2": -0.28, "Pd3": -0.27, "Pd4": -0.28, "Pd5": -0.24, "Pd6": -0.27}, "mean_basin_volumes_Å3": {"Fe": 10.8, "Pd": 15.6, "Zn": 11.3}}, "ground_state": {"method": "r²SCAN", "program": "our DFT code", "energy_above_hull_meV_per_atom": 14, "magnetic_order": "ferromagnetic"}, "run_times": {"this_property": ["Our DFT code, r²SCAN single point with Bader charges (20 atoms, 784 k-points, spin-polarised): 1.9 min on 16 vCPUs (AMD EPYC)."]}}